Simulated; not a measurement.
{"formula": "Fe2Pu3N6", "space_group": "I4/mmm", "property": "relaxed structure and formation energy", "method": {"name": "r²SCAN", "program": "dft", "known_error": "On compounds of Pa to Cm in our tests, with or without rVV10, it missed over 50 measured formation enthalpies by 0.07 to 0.08 eV per atom and 147 volumes by 2.2% on average."}, "notes": ["A learned potential took the relaxation's first steps, and DFT finished it. No distortion of lower symmetry was looked for, except any that an order of spins or orbitals brings, so the crystal may be unstable against one.", "The values with spin–orbit coupling rest on a further run, with no atom moved and the spins started along c. All the others leave it out. With Pa to Cm we haven't tested the coupling's effect on the formation energy against measurement, and it can differ much between functionals and between programs.", "The hull is built from a list of measured and predicted phases of these elements, in the same method. Most of those were relaxed by a learned potential and then loosely by DFT, which in a few left the potential's cell as it was.", "In our tests the cohesive energies of 22 transition metals missed by 0.4 eV per atom on average, and a compound carries its elements' errors in proportion.", "In our tests the cohesive energies of Th to Cm missed by up to 1 eV per atom.", "The density takes Pu's mass number as 244.", "The states at the Fermi level are averaged over about 0.1 eV.", "A label such as Pu1 counts that element's sites, in the structure's order.", "Our list of phases has no other structure of this formula, so none was compared.", "A partly filled 5f shell has several states in r²SCAN, and a calculation can end in one that is up to 0.1 eV per atom above the lowest, with another gap and another ranking of the magnetic orders. In our tests, r²SCAN's volumes for metals with moments on plutonium ran from 6% too small to 10% too large.", "The moments on plutonium are the spins alone, without the orbital moment, which opposes the spin and is usually as large or larger. The real moments on plutonium, and their order, may be quite different, and in many such metals they vanish.", "Plutonium has no stable isotope, so this crystal is radioactive.", "DFT can miss strong correlation in the 5f bands of plutonium, so the real states at the Fermi level may be quite different.", "r²SCAN can give a metal moments that are too large, or that the real one lacks, and can choose the wrong order."], "values": {"formation_energy_eV_per_atom": -0.997, "energy_above_hull_meV_per_atom": 0, "cohesive_energy_eV_per_atom": 5.34, "band_gap_eV": 0.0, "states_at_fermi_level_per_eV_per_atom": 0.4, "unenhanced_sommerfeld_coefficient_mJ_per_K2_per_mol_of_atoms": 0.94, "density_g_per_cm3": 11.88, "volume_Å3_per_atom": 11.79, "magnetic_order": "ferrimagnetic", "kind_of_order_is_decided_in_this_method": true, "net_moment_μB_per_formula_unit": 0.36, "formation_energy_with_spin_orbit_eV_per_atom": -1.01, "band_gap_with_spin_orbit_eV": 0.0, "states_at_fermi_level_with_spin_orbit_per_eV_per_atom": 0.49, "dimensions_of_bonding": 3, "is_polar": false, "nearest_neighbours_Å": {"Fe–N": 1.81, "Pu–N": 2.27}, "neighbours": {"Fe": "5 N (1 at 1.81 and 4 at 1.90 Å) and 8 Pu (4 at 2.98 and 4 at 3.26 Å)", "Pu1": "8 N at 2.44 Å, 8 Fe at 3.26 Å and 2 Pu at 3.30 Å [PuN₈ cube]", "Pu2": "9 N (1 at 2.27, 4 at 2.54 and 4 at 2.68 Å), 4 Fe at 2.98 Å and 1 Pu at 3.30 Å", "N1": "1 Fe at 1.81 Å and 5 Pu (1 at 2.27 and 4 at 2.68 Å)", "N2": "2 Fe at 1.90 Å (159° apart) and 4 Pu (2 at 2.44 and 2 at 2.54 Å)"}, "shortest_distances_of_other_pairs_Å": {"Fe–Fe": 3.73}, "lowest_mixture_of_other_formulas": [{"formula": "FePu2N3", "space_group": "Immm", "share_of_atoms": 0.818, "formation_energy_eV_per_atom": -1.191, "structure_is_by_analogy": true}, {"formula": "N2", "space_group": "Pa-3", "share_of_atoms": 0.091, "formation_energy_eV_per_atom": -0.016, "structure_is_from": "the Materials Project"}, {"formula": "FeN", "space_group": "F-43m", "share_of_atoms": 0.091, "formation_energy_eV_per_atom": -0.15, "structure_is_from": "the Materials Project"}], "energy_above_that_mixture_meV_per_atom": -8}, "structure": {"cell": {"a": 3.734, "c": 18.605}, "sites": [["Fe", "4e", 0, 0, 0.3968], ["Pu", "2a", 0, 0, 0], ["Pu", "4e", 0, 0, 0.1771], ["N", "4e", 0, 0, 0.2993], ["N", "8g", 0, 0.5, 0.0848]], "relaxed_in": "r²SCAN", "before_relaxation": {"source": "a calculated one from the Alexandria database", "space_group": "I4/mmm", "cell": {"a": 3.714, "c": 18.414}, "sites": [["Fe", "4e", 0, 0, 0.3989], ["Pu", "2a", 0, 0, 0], ["Pu", "4e", 0, 0, 0.1781], ["N", "4e", 0, 0, 0.2971], ["N", "8g", 0, 0.5, 0.0836]]}}, "notes_on_the_results": {"notes": ["Through its 5 N, Fe shares faces with 4 Pu, edges with 4 Pu, and corners with 4 Fe (Fe–N–Fe 159°) and 1 Pu. Through its 8 N, Pu1 shares faces with 2 Pu, edges with 8 Fe and 4 Pu, and corners with 8 Pu. Through its 9 N, Pu2 shares faces with 4 Fe and 5 Pu, edges with 4 Pu, and corners with 1 Fe and 8 Pu.", "The formation energy is relative to ferromagnetic bcc Fe, distorted δ-Pu (not its usual form, antiferromagnetic in r²SCAN, unlike the real metal) and N₂ molecules."]}, "run_times": {"relaxation_and_ground_state": ["The learned potential PET-OMat, first guess at the structure, which DFT may not use (11 atoms): 10 s on 4 vCPUs (AMD EPYC).", "r²SCAN single point, 23 runs (11 atoms, spin-polarised): from 34 s (72 k-points) to 2.8 min (256 k-points, light settings) on 4 vCPUs (Intel Xeon), summing to 32 min.", "r²SCAN single point, 20 runs (spin-polarised): from 11 s (22 atoms, 128 k-points, light settings) to 1.8 min (22 atoms, 196 k-points, light settings) on 16 vCPUs, summing to 15 min.", "r²SCAN relaxation, 6 runs (spin-polarised): from 80 s (11 atoms, 288 k-points, 12 steps) to 9.0 min (22 atoms, 150 k-points, 13 steps) on 16 vCPUs, summing to 22 min.", "r²SCAN single point with band energies (11 atoms, 675 k-points, bands at 157 k-points, spin-polarised): 39 s on 16 vCPUs (Intel Xeon).", "r²SCAN single point with density of states (11 atoms, 144 k-points, 1,152-point k-mesh for the density of states, spin-polarised): 10 s on 16 vCPUs (AMD EPYC).", "r²SCAN+SOC single point with density of states (11 atoms, 144 k-points, 1,152-point k-mesh for the density of states): 2.7 min on 16 vCPUs (Intel Xeon).", "Together these used 13 vCPU-hours."]}}